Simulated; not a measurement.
{"formula": "CaBiO3", "space_group": "C2/c", "property": "electric field gradients and quadrupole couplings", "method": {"name": "r²SCAN", "program": "dft", "known_error": "In our tests on 74 crystals, 83 quadrupole couplings of various elements lay typically 10% from the measured ones, and within 25% four times in five, though small ones can be far off."}, "notes": ["The gradients are for atoms at rest. Vzz is the tensor's principal value of largest size. A coupling is the size of eQVzz/h, for the isotope's tabulated quadrupole moment Q (Stone, IAEA, INDC(NDS)-0833, 2021, and for Bi arXiv:2503.19488). A site's number counts its element's sites in the structure's order. The gradients are calculated with harder PAW data than usual, which can change the gradients at elements other than Bi by about a tenth.", "Spin–orbit coupling is left out, which can move the gradients at and beside Bi. In our tests it moved some heavy elements' by next to nothing, and Bi's in Bi₂Se₃ by over half.", "The remaining notes are on the crystal's structure and ground state.", "The gap in r²SCAN is typically 20 to 30% too narrow, by our tests."], "structure": {"cell": {"a": 10.481, "b": 5.914, "c": 10.019, "beta": 110.29}, "sites": [["Ca", "8f", 0.1439, 0.1821, 0.6238], ["Bi", "4c", 0.25, 0.25, 0], ["Bi", "4e", 0, 0.2913, 0.25], ["O", "8f", 0.0695, 0.2267, 0.0521], ["O", "8f", 0.1572, 0.4344, 0.8097], ["O", "8f", 0.1883, 0.057, 0.3906]], "relaxed_in": "r²SCAN", "starting_structure": "a calculated one from the Alexandria database"}, "values": {"sites": {"Ca": {"Vzz_1e21_V_per_m2": 3.25, "asymmetry": 0.8, "isotope": "43Ca", "quadrupole_coupling_size_MHz": 3.2, "highest_NQR_line_MHz": 0.64}, "Bi1": {"Vzz_1e21_V_per_m2": -10.9, "asymmetry": 0.75, "Vzz_axis": "at 28° to its shortest bond (to O)", "isotope": "209Bi", "quadrupole_coupling_size_MHz": 111, "highest_NQR_line_MHz": 17.7}, "Bi2": {"Vzz_1e21_V_per_m2": 10.8, "asymmetry": 0.36, "Vzz_axis": "at 77° to its shortest bond (to O)", "isotope": "209Bi", "quadrupole_coupling_size_MHz": 110, "highest_NQR_line_MHz": 18.1}, "O1": {"Vzz_1e21_V_per_m2": 10.3, "asymmetry": 0.06, "isotope": "17O", "quadrupole_coupling_size_MHz": 6.38, "highest_NQR_line_MHz": 1.91}, "O2": {"Vzz_1e21_V_per_m2": 8.95, "asymmetry": 0.3, "isotope": "17O", "quadrupole_coupling_size_MHz": 5.54, "highest_NQR_line_MHz": 1.63}, "O3": {"Vzz_1e21_V_per_m2": 10.8, "asymmetry": 0.14, "isotope": "17O", "quadrupole_coupling_size_MHz": 6.71, "highest_NQR_line_MHz": 2.0}}}, "ground_state": {"method": "r²SCAN", "program": "dft", "energy_above_hull_meV_per_atom": 39, "magnetic_order": "none"}, "notes_on_the_results": {"notes": ["By Löwdin's projections, Bi1's p orbital along the axis of Vzz holds 0.58 electrons, and the two across it 0.57 each on average; Bi2's p orbital along the axis of Vzz holds 0.53 electrons, and the two across it 0.54 each on average. These counts move charge from anions to cations, so they compare only between sites with like neighbours, and to about 0.03 electron. In our tests an imbalance of under 0.2 electron followed the gradient poorly.", "The remaining notes are on the crystal's structure and ground state.", "Another structure of this formula, one from OQMD in space group R3, lies 39 meV per atom below the crystal."]}, "run_times": {"this_property": ["r²SCAN single point with electric field gradients (20 atoms, 160 k-points, 800 eV cutoff): 21 s on 16 vCPUs (AMD EPYC).", "r²SCAN single point (20 atoms, 160 k-points): 19 s on 16 vCPUs (Intel Xeon).", "Together these used 11 vCPU-minutes."]}}